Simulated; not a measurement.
{"formula": "Mn3Sb2O4I4", "space_group": "Cmce", "property": "refractive index and optical absorption", "method": {"name": "r²SCAN+U+rVV10 by independent particles, moved to HSE06's gap, without excitons, local fields, phonons or spin–orbit coupling", "program": "dft", "known_error": "We have no test on magnets, and in our tests on 54 other crystals with direct gaps over 1.2 eV, it missed the refractive index measured below the gap by 3% on average."}, "notes": ["Spin–orbit coupling, which is left out, narrows the band gap by an estimated 0.05 eV, and may move the onsets by as much.", "The onsets share the error of HSE06's gap. We have no test on such magnets, and in our tests on 44 magnetic insulators of 3d metals HSE06 missed the measured gap by 0.7 eV on average.", "Coordinates of k are in the reciprocal axes of the conventional cell.", "The remaining notes are on the crystal's structure and ground state.", "In our tests on oxides, the gap in r²SCAN with a U missed measured ones by 0.5 eV on average, and was about as often too wide as too narrow.", "r²SCAN+U+rVV10 can choose the wrong magnetic order, or give one to a crystal that really has none."], "structure": {"cell": {"a": 6.504, "b": 13.604, "c": 14.974}, "sites": [["Mn", "4a", 0, 0, 0], ["Mn", "8e", 0.25, 0.0115, 0.25], ["Sb", "8f", 0, 0.1012, 0.4449], ["O", "8d", 0.3082, 0, 0], ["O", "8f", 0, 0.0378, 0.3281], ["I", "8f", 0, 0.1335, 0.8417], ["I", "8f", 0, 0.1676, 0.1258]], "relaxed_in": "r²SCAN+U+rVV10 (U = 1.7 eV on Mn)", "starting_structure": "a calculated one from the Materials Project"}, "values": {"refractive_index_at_long_wavelengths": 2.14, "electronic_permittivity": 4.57, "refractive_index_at_589_nm": 2.24, "refractive_index_at_589_nm_by_polarisation": {"along a": 2.35, "along b": 2.18, "along c": 2.18}, "birefringence_at_long_wavelengths": 0.121, "birefringence_at_589_nm": 0.173, "abbe_number": 14, "onset_of_direct_absorption_at_1_per_μm_eV": 3.08, "onset_above_band_gap_eV": 0.15, "onset_of_direct_absorption_at_10_per_μm_eV": 3.63, "direct_absorption_at_589_nm_per_μm": 0, "efficiency_of_an_ideal_solar_cell_0.5_μm_thick_by_direct_absorption_percent": 3.8}, "ground_state": {"method": "r²SCAN+U+rVV10", "program": "dft", "energy_above_hull_meV_per_atom": 0, "magnetic_order": "antiferromagnetic"}, "notes_on_the_results": {"notes": ["Every transition is moved up by 0.69 eV, which makes the least direct gap 2.95 eV, as in HSE06. The band gap in HSE06 is 2.93 eV, and without phonons nothing is absorbed between the two.", "The transition across r²SCAN+U+rVV10's least direct gap, at a point near k = (0.52, 0, 0), is weak: its Kane energy 2|p|²/m is 0.01 eV, as a mean over polarisations (0.04 along a, 0.00 along b and 0.00 along c). The first transition at that point whose mean Kane energy is 1 eV or more lies 1.50 eV higher.", "Some polarisation reaches 1 per μm at 2.98 eV, and at 3.41 eV all of them do, a spread of 0.43 eV. By axis, it is first reached at 2.98 eV along a, 3.41 eV along b and 3.26 eV along c.", "Up to 10 eV, the mean ε₂, smoothed by 0.1 eV, has peaks of 1.7 at 3.8 eV, 6.0 at 5.8 eV and 5.3 at 7.7 eV.", "Sunlight (AM1.5G) offers 2.3 mA/cm² above the band gap of 2.93 eV, of which a film 500 nm thick on a mirror, with no reflection at its front, absorbs 1.6. With only the radiative loss of a perfect absorber with that gap, a film's efficiency would be 3.8%.", "In a magnet one shift for all transitions is crude, and those within an ion's own shell, which colour many such crystals, are missing. Its magnetic order, with its orbitals, has less symmetry than the given structure, and so adds to any difference between polarisations. Domains, or warmth, would average that part out. Local fields would lower the index and the absorption most for light polarised perpendicular to its layers. In our tests on four layered semiconductors, that index less the one within the layers was 0.2 to 0.6 too high, so a large birefringence may be half the real one, and a small one many times too small or of the wrong sign. If p, d or f levels of Sb and I form a band edge, spin–orbit coupling mixes them, which can brighten a weak or forbidden transition, though not one that parity forbids, and can shrink the spread between polarisations."]}, "run_times": {"this_property": ["HSE06 single point with band energies (26 atoms, 12 k-points, bands at 5 k-points, spin-polarised): 97 s on 32 vCPUs (AMD EPYC).", "r²SCAN+U+rVV10 single point with independent-particle optics (26 atoms, 80 k-points, 40-point k-mesh for the optics, 317 bands, k·p interpolation between the k-points, spin-polarised): 4.2 min on 16 vCPUs (AMD EPYC).", "r²SCAN+U+rVV10 single point with independent-particle optics (26 atoms, 80 k-points, 1 k-point for the optics, 76 empty bands, spin-polarised): 3.9 min on 16 vCPUs (AMD EPYC).", "Together these used 3.0 vCPU-hours."]}}